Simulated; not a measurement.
{"material": "amorphous Si₅₅Ca₃₇Ti₈ oxide", "family": "silicate glasses and oxynitrides", "design": {"base": "Si", "second": "Ca", "second_percent": 37, "third": "Ti", "third_percent": 8, "fourth": null, "fourth_percent": 0, "nitrogen": 0}, "nominal_atomic_percent": {"Ca": 14.07, "O": 61.98, "Si": 20.91, "Ti": 3.04}, "method": "One cell of this glass, which learned potentials quenched from the melt and DFT then relaxed. One cell's values scatter about the glass's. Springs kept the hot anions from pairing. So fast a quench leaves more disorder than a real glass has, and the composition may really crystallise or unmix. VASP then calculated the cells in r²SCAN+rVV10 at one k-point, without spin. A cell counts as relaxed if no force is over 0.15 eV/Å. A learned potential proposes how the ions follow a strain or a field, and directions in which it slides are pinned. That can leave one cell's modulus a fifth too high. The moduli are Voigt's averages, an upper bound. Neighbours are counted within 1.32 times the cation's usual distance to its three nearest anions, and their means are over the cations. The mean bond length averages each kind of bond's median. The formation energy is from the elements' crystals and molecules, whose runs had their own cutoff and k-meshes, with no correction. The electrons' responses are plain r²SCAN's. The spectrum is of independent electrons on a finer mesh, with the empty bands raised by HSE06's shift. Tauc's line is fitted where α is 30,000 to 100,000 per cm, and no gap is given where it ends well below the cells' lowest transitions. The index is at 633 nm, from ε∞ in a finite field, with that spectrum's dispersion.", "check_against_measurements": {"summary": "Against measurements on dense films and bulk glasses of oxides and oxynitrides, this method's mean error, and its root-mean-square error in a change, were: density 1% low and 5% (45 cases); Young's modulus 18% low and 21% (29 cases); index 1% high and 3% (34 cases); dielectric constant κ 3% low and 37% (76 cases); Tauc gap 13% low and 23% (31 cases, and 1 with no value). Over amorphous materials of all sorts, they were 1% high and 2% for 50 bond lengths, and 1% high and 13% for 53 coordination numbers. No formation energy or thermal conductivity was compared.", "properties": {"density": {"bar": "met", "least_change_taken_as_resolved": "12%"}, "Young's modulus": {"bar": "missed, with an error in a change of 21% (23% among films), against a bar of 11% and 64% for predicting no change", "least_change_taken_as_resolved": "26%"}, "refractive index": {"bar": "missed, with an error in a change of 4.1% among films, against a bar of 3.5% and 19% for predicting no change", "least_change_taken_as_resolved": "7%"}, "dielectric constant κ": {"bar": "missed, with an error in a change of 37% (45% among films), against a bar of 15% and 90% for predicting no change", "least_change_taken_as_resolved": "57%"}, "Tauc gap": {"bar": "missed, with an error in a change of 23%, against a bar of 9% and 39% for predicting no change", "least_change_taken_as_resolved": "26%"}, "mean bond length": {"bar": "missed, with an error in a change of 2.7% among films, against a bar of 2% and 22% for predicting no change", "least_change_taken_as_resolved": "4%"}, "mean coordination number": {"bar": "missed, with an error in a change of 13% (15% among films), against a bar of 10% and 69% for predicting no change", "least_change_taken_as_resolved": "17%"}}}, "atoms_in_the_cell": {"Ca": 14, "O": 62, "Si": 21, "Ti": 3}, "density_g_per_cm3": 2.909, "youngs_modulus_gpa": 84.978, "mean_coordination": 4.974, "mean_bond_length_angstrom": 2.021, "formation_energy_ev_per_atom": -3.181, "static_dielectric_constant": 8.864, "refractive_index": 1.687, "tauc_gap_ev": 4.568, "bulk_modulus_gpa": 64.043, "shear_modulus_gpa": 33.225, "electronic_dielectric_constant": 2.789, "hse06_gap_between_levels_at_gamma_ev": 4.223, "failures": [], "structure_from_the_learned_potential": {"cubic_cell_side_angstrom": 10.97, "positions_angstrom": {"Ca": [[4.212, 8.587, 0.17], [5.875, 9.33, 6.532], [7.765, 4.96, 1.974], [2.584, 8.272, 8.088], [0.204, 0.072, 6.004], [10.474, 5.823, 10.173], [0.151, 5.841, 6.998], [5.153, 10.3, 3.064], [2.125, 1.469, 1.068], [8.342, 10.335, 3.85], [8.558, 3.511, 5.474], [2.172, 8.095, 4.443], [4.899, 3.131, 7.768], [6.618, 0.148, 10.092]], "O": [[3.71, 3.494, 1.41], [9.433, 10.246, 7.991], [8.639, 2.692, 2.928], [6.623, 6.827, 5.525], [0.74, 9.741, 4.269], [2.157, 8.696, 10.433], [10.81, 2.575, 1.228], [2.278, 4.652, 10.591], [0.083, 2.237, 5.071], [6.988, 0.559, 2.68], [4.21, 1.074, 1.945], [3.821, 8.353, 2.662], [8.018, 8.936, 9.73], [1.588, 2.231, 3.123], [4.756, 2.984, 3.802], [8.875, 5.638, 6.379], [10.094, 5.606, 1.602], [0.393, 1.573, 7.718], [4.975, 1.757, 9.6], [4.917, 0.056, 5.179], [8.375, 6.989, 3.397], [1.653, 4.977, 2.104], [8.321, 1.55, 0.593], [6.291, 2.881, 1.672], [2.279, 6.369, 6.032], [0.294, 6.934, 3.353], [9.8, 9.209, 2.525], [3.468, 6.027, 3.853], [3.879, 6.136, 1.261], [6.945, 0.029, 7.793], [5.885, 6.682, 2.886], [2.23, 3.898, 5.092], [6.031, 7.18, 10.223], [6.715, 5.906, 7.988], [10.895, 7.843, 0.583], [4.832, 7.825, 7.938], [4.611, 4.716, 5.743], [10.249, 1.943, 9.832], [10.089, 7.544, 8.58], [6.403, 2.934, 6.048], [6.928, 4.495, 4.079], [7.968, 8.132, 7.214], [10.311, 0.575, 3.033], [8.915, 4.053, 10.923], [1.181, 10.025, 7.88], [1.212, 10.016, 1.639], [6.648, 8.919, 4.166], [10.947, 10.286, 10.423], [2.407, 0.84, 9.812], [10.62, 4.289, 3.733], [6.377, 9.266, 0.746], [8.808, 2.002, 7.664], [4.323, 5.536, 9.163], [10.423, 4.134, 8.248], [2.416, 1.138, 5.405], [4.526, 10.171, 9.602], [3.809, 0.751, 7.51], [2.781, 3.813, 8.033], [3.076, 9.518, 6.082], [8.204, 7.184, 0.762], [8.801, 0.299, 5.732], [1.648, 6.215, 8.722]], "Si": [[3.559, 0.098, 6.01], [7.196, 8.145, 10.913], [5.731, 3.789, 4.871], [3.136, 5.235, 5.286], [2.711, 5.036, 9.015], [2.884, 4.839, 1.091], [0.253, 5.426, 2.772], [8.389, 0.423, 7.27], [3.925, 0.622, 9.156], [7.642, 6.542, 6.776], [8.995, 8.687, 8.417], [4.281, 6.819, 2.705], [0.129, 10.141, 2.865], [5.464, 6.629, 8.763], [4.76, 2.544, 2.242], [10.229, 2.574, 8.306], [0.828, 9.135, 0.211], [7.553, 1.863, 2.024], [1.683, 2.426, 4.739], [6.923, 7.34, 4.005], [9.542, 2.62, 0.169]], "Ti": [[0.781, 0.241, 9.032], [9.675, 7.441, 2.027], [10.588, 2.445, 3.096]]}}, "structure_relaxed_by_dft": {"cubic_cell_side_angstrom": 10.929, "positions_angstrom": {"Ca": [[4.187, 8.545, 0.153], [5.811, 9.3, 6.514], [7.726, 4.944, 1.949], [2.552, 8.205, 8.016], [0.185, 0.071, 5.967], [10.457, 5.802, 10.13], [0.135, 5.832, 6.948], [5.115, 10.26, 3.039], [2.107, 1.501, 1.044], [8.292, 10.269, 3.852], [8.539, 3.5, 5.443], [2.189, 8.08, 4.427], [4.942, 3.155, 7.787], [6.606, 0.149, 10.088]], "O": [[3.701, 3.486, 1.409], [9.391, 10.21, 7.927], [8.611, 2.704, 2.903], [6.559, 6.776, 5.504], [0.768, 9.723, 4.24], [2.144, 8.672, 10.356], [10.79, 2.566, 1.233], [2.23, 4.589, 10.551], [0.08, 2.228, 5.06], [6.963, 0.55, 2.671], [4.183, 1.059, 1.914], [3.794, 8.331, 2.632], [7.998, 8.897, 9.699], [1.589, 2.232, 3.12], [4.732, 2.955, 3.795], [8.832, 5.616, 6.348], [10.056, 5.58, 1.619], [0.398, 1.57, 7.667], [4.971, 1.774, 9.591], [4.93, 0.106, 5.141], [8.345, 6.97, 3.402], [1.641, 4.951, 2.115], [8.309, 1.527, 0.587], [6.268, 2.864, 1.651], [2.291, 6.38, 6.032], [0.307, 6.923, 3.365], [9.761, 9.172, 2.518], [3.466, 6.008, 3.843], [3.838, 6.121, 1.228], [6.9, 0.031, 7.781], [5.861, 6.651, 2.844], [2.205, 3.91, 5.084], [6.02, 7.128, 10.201], [6.67, 5.847, 7.961], [10.862, 7.801, 0.579], [4.802, 7.787, 7.933], [4.601, 4.689, 5.739], [10.243, 1.94, 9.794], [10.071, 7.526, 8.518], [6.397, 2.909, 6.038], [6.895, 4.477, 4.056], [7.91, 8.092, 7.19], [10.25, 0.58, 3.034], [8.882, 4.034, 10.88], [1.189, 9.99, 7.804], [1.195, 10.005, 1.6], [6.585, 8.877, 4.163], [10.873, 10.23, 10.339], [2.398, 0.835, 9.77], [10.568, 4.284, 3.765], [6.35, 9.226, 0.76], [8.763, 2.011, 7.658], [4.289, 5.495, 9.158], [10.4, 4.132, 8.217], [2.407, 1.134, 5.404], [4.531, 10.147, 9.596], [3.825, 0.746, 7.491], [2.791, 3.759, 7.993], [3.144, 9.473, 6.051], [8.182, 7.138, 0.763], [8.752, 0.347, 5.695], [1.624, 6.163, 8.692]], "Si": [[3.578, 0.118, 5.985], [7.173, 8.107, 10.884], [5.712, 3.759, 4.862], [3.131, 5.229, 5.284], [2.683, 4.978, 8.98], [2.853, 4.813, 1.082], [0.252, 5.41, 2.796], [8.334, 0.442, 7.238], [3.927, 0.634, 9.135], [7.586, 6.503, 6.75], [8.958, 8.658, 8.372], [4.256, 6.794, 2.673], [0.127, 10.114, 2.844], [5.432, 6.583, 8.752], [4.742, 2.525, 2.23], [10.199, 2.571, 8.27], [0.816, 9.103, 0.186], [7.532, 1.853, 2.012], [1.686, 2.426, 4.739], [6.878, 7.3, 3.99], [9.525, 2.606, 0.173]], "Ti": [[0.785, 0.238, 8.977], [9.638, 7.407, 2.021], [10.543, 2.444, 3.106]]}}, "run_times": ["melt and quench on the learned potential PET-MAD-S 1.6 (with VASP's single points, to correct its pressure), 6 runs (97 to 100 atoms): 8,106 to 11,166 s each on 4 vCPUs (AMD EPYC).", "r²SCAN+rVV10 relaxation in VASP, 6 runs (97 to 100 atoms): 982 to 2,133 s each on 16 vCPUs (AMD EPYC, Intel Xeon).", "r²SCAN response to a field in VASP, 4 runs (100 atoms): 1,685 to 3,019 s each on 16 vCPUs (AMD EPYC).", "r²SCAN response to a field in VASP (again, by damped steps, as the Born charges had missed their sum rule) (100 atoms): 2,146 s on 16 vCPUs (AMD EPYC).", "r²SCAN+rVV10 force constants in VASP, 4 runs (100 atoms): 507 to 1,466 s each on 16 vCPUs (AMD EPYC, Intel Xeon).", "r²SCAN+rVV10 elastic constants in VASP, 5 runs (100 atoms): 926 to 2,745 s each on 16 vCPUs (AMD EPYC, Intel Xeon).", "HSE06 levels in VASP, 4 runs (100 atoms): 237 to 307 s each on 16 vCPUs (AMD EPYC).", "r²SCAN optical spectrum in VASP, 4 runs (100 atoms): 692 to 1,060 s each on 16 vCPUs (AMD EPYC).", "r²SCAN+rVV10 elastic constants in VASP, with no result: 1,013 s on 16 vCPUs (AMD EPYC)."]}